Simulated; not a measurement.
{"formula": "Mn3ZnC", "space_group": "Pm-3m", "property": "surface energy and work function", "of": {"face": "(1 1 1)", "terminations": ["Mn3Zn, with C at 1.15 Å beneath it as cut", "C, with Mn3Zn at 1.15 Å beneath it as cut"]}, "method": {"name": "r²SCAN on a slab", "program": "dft", "known_error": "In our r²SCAN tests on four faces of Fe and Ni, work functions were 0.25 to 1.0 eV too low, and Fe's mean surface energy matched measurement; other magnets' are untested."}, "notes": ["The slab was started in the crystal's magnetic order, and no other was tried at the face.", "The surface stress is rough: in our test on one face of a metal, it went from 0.8 to 1.9 N/m with the mesh and the thickness.", "The moments are sizes, for each element's outermost atoms, however deep those lie. Each is within a sphere whose radius is about 0.4 of its atom's shortest bond, so a change in that bond at the face changes the value by that alone.", "The cut breaks 22.0 Mn–Mn (2.81 Å), 22.0 Mn–Zn (2.81 Å) and 11.0 Mn–C (1.99 Å) bonds per nm², for the two new faces together.", "The slab's two sides differ, so its energy and stress are their means, and any pair of numbers is in the order of the terminations.", "The slab is bare and stoichiometric. A learned potential (PET-OMat) chose its cut and starting positions, from which r²SCAN relaxed it, with its middle held. A reconstruction may have been missed, and no other thickness was tried.", "The remaining notes are on the crystal's structure and ground state.", "A non-collinear magnetic order, of which none was calculated, may be lower.", "r²SCAN can give a metal moments that are too large, or that the real one lacks, and can choose the wrong order.", "r²SCAN's large moments on Mn made several metals' volumes over 5% too large in our tests."], "caution": "The crystal's structure or ground state is in some doubt; see the notes after the results.", "structure": {"cell": {"a": 3.97}, "sites": [["Mn", "3c", 0, 0.5, 0.5], ["Zn", "1a", 0, 0, 0], ["C", "1b", 0.5, 0.5, 0.5]], "relaxed_in": "r²SCAN", "starting_structure": "a calculated one from the Materials Project", "slab": {"atoms": 25, "thickness_A": 11.5, "surface_cell": {"a": 5.61, "b": 5.61, "gamma": 60.0}}}, "values": {"mean_surface_energy_J_per_m2": 2.01, "work_function_eV": [4.48, 5.12], "mean_tensile_surface_stress_averaged_over_directions_N_per_m": 1.2, "outer_atoms_move_out_from_slab_middle_A": [{"Mn": 0.01, "Zn": -0.11}, {"C": -0.16}], "moment_within_spheres_of_topmost_atoms_μB": [{"Mn": 3.44}, {"Mn": 2.83}], "their_moment_within_spheres_in_the_crystal_μB": [{"Mn": 3.05}, {"Mn": 3.05}]}, "ground_state": {"method": "r²SCAN", "program": "dft", "energy_above_hull_meV_per_atom": 0, "magnetic_order": "ferromagnetic", "kind_of_order_is_decided_in_this_method": false}, "notes_on_the_results": {"notes": ["Another cut of this face gives 2.01 J/m².", "The remaining notes are on the crystal's structure and ground state.", "The magnetic order is undecided, since the lowest states are too close to rank with confidence."]}, "run_times": {"this_property": ["The learned potential PET-OMat, first guess at the structure, which DFT may not use (5 atoms): 7 s on 4 vCPUs (Intel Xeon).", "The learned potential PET-OMat, screening and relaxations of candidate slabs, 3 runs (at most 96 atoms): from 24 s (1 face) to 1.8 min (7 faces) on 16 vCPUs, summing to 2.9 min.", "r²SCAN relaxation in a fixed cell (15 atoms, 100 k-points, spin-polarised, cell with vacuum, 5 steps): 91 s on 4 vCPUs (Intel Xeon 6975P-C).", "r²SCAN relaxation in a fixed cell, 4 runs (spin-polarised, cell with vacuum): from 44 s (25 atoms, 49 k-points, 5 steps) to 2.5 min (50 atoms, 28 k-points, 5 steps) on 16 vCPUs (Intel Xeon), summing to 5.5 min.", "r²SCAN single point, 4 runs (spin-polarised): from 18 s (5 atoms, 3,332 k-points) to 2.8 min (15 atoms, 196 k-points, cell with vacuum) on 4 vCPUs, summing to 4.8 min.", "r²SCAN single point, 5 runs (spin-polarised): from 25 s (25 atoms, 100 k-points, cell with vacuum) to 5.7 min (50 atoms, 60 k-points, cell with vacuum) on 16 vCPUs, summing to 10 min.", "Together these used 5.4 vCPU-hours.", "These runs were for 5 cuts of its faces together."]}}